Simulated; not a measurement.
{"formula": "NaTl2AsCl6", "space_group": "R-3", "property": "Bader charges", "method": {"name": "r²SCAN+rVV10, with Bader's analysis of the density", "program": "our DFT code", "known_error": "In our tests on over 100 crystals, our DFT code's and VASP's mean charges of an element differed by 0.01 e in the median, and by about 0.3 e at most, in perchlorates, where our DFT code's match a calculation with all the electrons."}, "notes": ["A Bader charge is not an oxidation state: in a salt it's usually smaller, and in an alloy it also counts how the atoms share the space.", "Our own script averages the atoms' charges, and gives any maximum of the density on a bond between two like atoms of a non-metal or metalloid to those atoms.", "The values leave out spin–orbit coupling.", "The remaining notes are on the crystal's structure and ground state.", "Without spin–orbit coupling, the gap in r²SCAN+rVV10 of a halide of Tl or Pb is typically about 10% too narrow."], "structure": {"cell": {"a": 7.335, "c": 17.059}, "sites": [["Na", "3a", 0, 0, 0], ["Tl", "6c", 0, 0, 0.2542], ["As", "3b", 0, 0, 0.5], ["Cl", "18f", 0.0206, 0.4465, 0.25]], "relaxed_in": "r²SCAN+rVV10", "starting_structure": "a calculated one from the Alexandria database"}, "values": {"mean_charges_e": {"Na": 0.88, "Tl": 0.79, "As": 1.39, "Cl": -0.64}, "mean_basin_volumes_Å3": {"Na": 8.6, "Tl": 31.8, "As": 13.5, "Cl": 29.9}}, "ground_state": {"method": "r²SCAN+rVV10", "program": "our DFT code", "energy_above_hull_meV_per_atom": 30, "magnetic_order": "none"}, "run_times": {"this_property": ["Our DFT code, r²SCAN+rVV10 single point with Bader charges (10 atoms, 162 k-points): 36 s on 4 vCPUs (Intel Xeon)."]}}